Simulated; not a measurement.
{"formula": "Ta4Nb4Pt", "space_group": "I4/mmm", "property": "relaxed structure and formation energy", "method": {"name": "r²SCAN", "program": "dft", "known_error": "On alloys and other crystals with few anions or none in our tests, it missed measured formation enthalpies by 0.05 eV per atom and volumes by 1.5% on average. Its competing phases and elements may have used one too. Put on one zero, their energies agreed within 0.13 meV per atom in nine of ten, but about one magnetic run in fifty ended in another state."}, "notes": ["A learned potential took the relaxation's first steps, and DFT finished it. No distortion of lower symmetry was looked for, except any that an order of spins or orbitals brings, so the crystal may be unstable against one.", "The values with spin–orbit coupling rest on a further run, with no atom moved. All the others leave it out.", "The hull is built from a list of measured and predicted phases of these elements, in the same method. Most of those were relaxed by a learned potential and then loosely by DFT, which in a few left the potential's cell as it was.", "In our tests the cohesive energies of 22 transition metals missed by 0.4 eV per atom on average, and a compound carries its elements' errors in proportion.", "The states at the Fermi level are averaged over about 0.1 eV.", "The formation energy is relative to bcc Ta, bcc Nb and fcc Pt.", "Our list of phases has no other structure of this formula, so none was compared."], "values": {"formation_energy_eV_per_atom": -0.23, "energy_above_hull_meV_per_atom": 0, "cohesive_energy_eV_per_atom": 7.26, "band_gap_eV": 0.0, "states_at_fermi_level_per_eV_per_atom": 0.72, "unenhanced_sommerfeld_coefficient_mJ_per_K2_per_mol_of_atoms": 1.7, "density_g_per_cm3": 13.53, "volume_Å3_per_atom": 17.6, "magnetic_order": "none", "formation_energy_with_spin_orbit_eV_per_atom": -0.234, "band_gap_with_spin_orbit_eV": 0.0, "states_at_fermi_level_with_spin_orbit_per_eV_per_atom": 0.74, "dimensions_of_bonding": 3, "is_polar": false, "nearest_neighbours_Å": {"Ta–Nb": 2.83, "Ta–Pt": 2.83}, "neighbours": {"Ta": "6 Nb (4 at 2.83 and 2 at 3.24 Å), 2 Pt at 2.83 Å and 6 Ta (2 at 2.86, 2 at 3.22 and 2 at 3.36 Å)", "Nb": "6 Ta (4 at 2.83 and 2 at 3.24 Å), 7 Nb (4 at 2.86, 1 at 3.28 and 2 at 3.36 Å) and 1 Pt at 3.22 Å", "Pt": "8 Ta at 2.83 Å and 4 Nb at 3.22 Å"}, "shortest_distances_of_other_pairs_Å": {"Pt–Pt": 3.36}, "lowest_mixture_of_other_formulas": [{"formula": "Ta13Pt3", "space_group": "Pmmm", "share_of_atoms": 0.543, "formation_energy_eV_per_atom": -0.381, "structure_is_from": "our own calculations"}, {"formula": "Nb", "share_of_atoms": 0.407}, {"formula": "TaNb12Pt3", "space_group": "Pmmm", "share_of_atoms": 0.049, "formation_energy_eV_per_atom": -0.364, "structure_is_by_analogy": true}], "energy_above_that_mixture_meV_per_atom": -6}, "structure": {"cell": {"a": 9.709, "c": 3.36}, "sites": [["Ta", "8h", 0.3342, 0.3342, 0], ["Nb", "8i", 0.3313, 0, 0], ["Pt", "2a", 0, 0, 0]], "relaxed_in": "r²SCAN", "before_relaxation": {"source": "a guess, made by putting other elements into another crystal's structure, and relaxing or resizing it with learned potentials", "space_group": "I4/mmm", "cell": {"a": 9.774, "c": 3.323}, "sites": [["Ta", "8h", 0.336, 0.336, 0], ["Nb", "8i", 0.3315, 0, 0], ["Pt", "2a", 0, 0, 0]]}}, "notes_on_the_results": {"notes": ["The relaxed crystal is itself among the listed phases, one built by analogy with a form of Ta₄Nb₄Os.", "No lower state came from starting with parallel or opposed spins."]}, "run_times": {"relaxation_and_ground_state": ["The learned potential PET-MAD, first guess at the structure, which DFT may not use (9 atoms): 9 s on 4 vCPUs (AMD EPYC).", "r²SCAN single point, 17 runs: from 9 s (9 atoms, 192 k-points, light settings) to 35 s (9 atoms, 192 k-points, spin-polarised, light settings) on 4 vCPUs (AMD EPYC), summing to 5.9 min.", "r²SCAN single point (18 atoms, 96 k-points, spin-polarised, light settings): 26 s on 16 vCPUs (AMD EPYC).", "r²SCAN relaxation, 2 runs (9 atoms, 6 steps): 12 s (375 k-points) and 17 s (648 k-points) on 16 vCPUs (AMD EPYC).", "r²SCAN single point with band energies (9 atoms, 375 k-points, bands at 134 k-points): 13 s on 16 vCPUs (AMD EPYC).", "r²SCAN single point with density of states (9 atoms, 135 k-points, 1,080-point k-mesh for the density of states): 16 s on 4 vCPUs (AMD EPYC).", "r²SCAN+SOC single point with density of states (9 atoms, 135 k-points, 1,080-point k-mesh for the density of states): 29 s on 16 vCPUs (AMD EPYC).", "Together these used 51 vCPU-minutes."]}}